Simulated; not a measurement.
{"formula": "BaSr2CrO5", "space_group": "I4/mcm", "property": "phonon spectrum", "method": {"name": "harmonic phonons by finite displacements in r²SCAN+U", "program": "The DFT code for the forces and phonopy 4.13 for the interpolation, with our own scripts for the force constants and sums", "known_error": "In our tests of r²SCAN on magnetic insulators, mostly with a U, the highest optical frequency at Γ, without any longitudinal shift, was typically 1% from the measured one and at worst 35% (17 crystals), and the entropy, which lacks the spins' part, up to 22% too low (4)."}, "notes": ["The force constants are from frozen waves at 4 distinct wavevectors, on a superlattice that is at least 14 Å across.", "The LO–TO splitting is from Born charges and ε∞ found by perturbation theory with PBEsol+U, on the crystal as relaxed in PBEsol+U, with a U of 2.8 eV on Cr, so the longitudinal modes and the highest frequency are less sure than the rest.", "The optical frequencies at Γ are without the shift of the longitudinal modes.", "The sums over the modes are given whether or not the crystal survives to each temperature, and leave out anharmonicity, thermal expansion and the spins' part.", "An instability between the calculated wavevectors could be missed, as could a weak one to a uniform strain.", "The Debye temperature is that of a Debye spectrum with the same mean frequency, and can lie far from the usual one, which rests on the sound waves.", "The dispersion's lines are in the reciprocal axes of the conventional cell, and run from Γ up to the wave that doubles the primitive cell. A point with * is interpolated, which is least sure for the lowest branches, and can make a real mode imaginary. At ζ = 0 the longitudinal modes have their shift for that direction.", "Wavevectors q are in the reciprocal axes of the conventional cell.", "The remaining notes are on the crystal's structure and ground state.", "In our tests on oxides, the gap in r²SCAN with a U missed measured ones by 0.5 eV on average, and was about as often too wide as too narrow.", "r²SCAN+U can choose the wrong magnetic order, or give one to a crystal that really has none."], "caution": "The crystal's structure or ground state is in some doubt; see the notes after the results.", "structure": {"cell": {"a": 7.003, "c": 11.361}, "sites": [["Ba", "4a", 0, 0, 0.25], ["Sr", "8h", 0.1812, 0.6812, 0], ["Cr", "4b", 0, 0.5, 0.25], ["O", "4c", 0, 0, 0], ["O", "16l", 0.1371, 0.6371, 0.3493]], "relaxed_in": "r²SCAN+U (U = 1 eV on Cr)", "starting_structure": "a calculated one from the Alexandria database"}, "values": {"has_imaginary_modes": false, "highest_frequency_cm-1": 792, "optical_frequencies_at_gamma_cm-1": [65, 84, 85, 85, 88, 104, 104, 112, 112, 119, 119, 131, 135, 136, 146, 148, 148, 152, 154, 166, 166, 171, 171, 178, 178, 188, 212, 212, 222, 240, 276, 276, 278, 278, 284, 310, 313, 313, 354, 360, 364, 371, 371, 690, 704, 704, 713, 719, 719, 780, 780], "highest_longitudinal_frequency_at_gamma_cm-1": 786, "frequencies_at_zone_boundary_cm-1": {"q = (0, 0, 1)": [60, 66, 66, 84, 84, 84, 86, 87, 91, 91, 102, 102, 130, 133, 133, 139, 139, 142, 150, 161, 162, 162, 166, 174, 174, 189, 189, 189, 197, 211, 236, 255, 262, 262, 296, 298, 298, 300, 314, 314, 316, 317, 328, 357, 357, 389, 691, 691, 695, 734, 734, 780, 788, 792], "q = (1/2, 1/2, 0)": [60, 69, 78, 89, 90, 92, 97, 97, 98, 106, 110, 111, 124, 132, 133, 136, 142, 146, 152, 154, 157, 159, 165, 167, 184, 186, 188, 190, 190, 203, 212, 223, 239, 270, 291, 295, 296, 302, 305, 305, 316, 320, 340, 356, 374, 403, 689, 694, 715, 723, 736, 759, 780, 789], "q = (1/2, 0, 1/2)": [65, 65, 71, 71, 92, 92, 100, 100, 110, 110, 120, 120, 124, 124, 131, 131, 134, 134, 150, 150, 159, 159, 162, 162, 177, 177, 190, 190, 200, 200, 224, 224, 270, 270, 296, 296, 301, 301, 303, 303, 323, 323, 362, 362, 369, 369, 699, 699, 714, 714, 752, 752, 783, 783]}, "dispersion_cm-1": {"(ζ, 0, 0)": {"ζ = 0": [0, 0, 0, 65, 84, 85, 85, 88, 104, 104, 112, 112, 119, 123, 131, 135, 136, 146, 148, 152, 154, 156, 166, 171, 171, 178, 178, 188, 212, 212, 220, 222, 240, 276, 277, 278, 284, 310, 313, 313, 349, 354, 360, 364, 371, 387, 690, 704, 704, 713, 719, 777, 780, 780], "ζ = 1/2*": [59, 62, 72, 82, 88, 96, 96, 99, 105, 116, 116, 122, 123, 127, 128, 135, 136, 140, 141, 142, 152, 154, 159, 164, 177, 179, 189, 192, 196, 214, 222, 228, 256, 282, 288, 297, 298, 303, 304, 304, 312, 333, 360, 364, 368, 372, 690, 700, 706, 724, 750, 756, 780, 786], "ζ = 1": [60, 66, 66, 84, 84, 84, 86, 87, 91, 91, 102, 102, 130, 133, 133, 139, 139, 142, 150, 161, 162, 162, 166, 174, 174, 189, 189, 189, 197, 211, 236, 255, 262, 262, 296, 298, 298, 300, 314, 314, 316, 317, 328, 357, 357, 389, 691, 691, 695, 734, 734, 780, 788, 792]}, "(ζ, ζ, 0)": {"ζ = 0": [0, 0, 0, 65, 84, 85, 85, 88, 104, 104, 112, 112, 119, 123, 131, 135, 136, 146, 148, 152, 154, 156, 166, 171, 171, 178, 178, 188, 212, 212, 220, 222, 240, 276, 277, 278, 284, 310, 313, 313, 349, 354, 360, 364, 371, 387, 690, 704, 704, 713, 719, 777, 780, 780], "ζ = 1/4*": [48, 51, 68, 76, 88, 91, 92, 96, 103, 111, 113, 115, 124, 125, 128, 133, 138, 139, 150, 150, 157, 161, 162, 164, 171, 176, 180, 206, 208, 211, 215, 217, 222, 281, 290, 291, 293, 297, 306, 315, 327, 337, 350, 359, 379, 396, 690, 700, 710, 721, 723, 769, 780, 786], "ζ = 1/2": [60, 69, 78, 89, 90, 92, 97, 97, 98, 106, 110, 111, 124, 132, 133, 136, 142, 146, 152, 154, 157, 159, 165, 167, 184, 186, 188, 190, 190, 203, 212, 223, 239, 270, 291, 295, 296, 302, 305, 305, 316, 320, 340, 356, 374, 403, 689, 694, 715, 723, 736, 759, 780, 789]}, "(0, 0, ζ)": {"ζ = 0": [0, 0, 0, 65, 84, 85, 85, 99, 104, 104, 112, 112, 119, 119, 131, 135, 136, 146, 148, 148, 152, 166, 166, 171, 171, 178, 178, 188, 196, 212, 222, 240, 276, 276, 278, 278, 284, 303, 313, 313, 349, 354, 360, 364, 371, 371, 704, 704, 713, 719, 719, 780, 780, 786], "ζ = 1/2*": [46, 46, 69, 73, 84, 86, 86, 96, 96, 106, 106, 111, 117, 125, 125, 132, 139, 148, 148, 156, 160, 160, 170, 172, 172, 172, 187, 187, 202, 212, 237, 238, 267, 267, 285, 285, 290, 294, 318, 318, 339, 339, 341, 365, 365, 379, 696, 696, 704, 728, 728, 780, 784, 789], "ζ = 1": [60, 66, 66, 84, 84, 84, 86, 87, 91, 91, 102, 102, 130, 133, 133, 139, 139, 142, 150, 161, 162, 162, 166, 174, 174, 189, 189, 189, 197, 211, 236, 255, 262, 262, 296, 298, 298, 300, 314, 314, 316, 317, 328, 357, 357, 389, 691, 691, 695, 734, 734, 780, 788, 792]}}, "density_of_states": {"bin_width_cm-1": 40, "percent_of_modes": [0, 6, 16, 17, 13, 6, 3, 12, 6, 4, 0, 0, 0, 0, 0, 0, 0, 6, 4, 5]}, "mean_frequency_cm-1": 273, "mean_frequency_by_element_cm-1": {"Ba": 96, "Sr": 138, "Cr": 346, "O": 347}, "debye_temperature_of_the_mean_frequency_K": 523, "widest_gap_cm-1": 286, "branch_groups": [{"branches": 46, "range_cm-1": [0, 403], "kinetic_energy_percent": {"O": 51, "Sr": 26, "Ba": 13}}, {"branches": 8, "range_cm-1": [689, 792], "kinetic_energy_percent": {"O": 81, "Cr": 19}}], "zero_point_energy_meV_per_atom": 50.7, "vibrational_free_energy_meV_per_atom": {"50 K": 50, "100 K": 48, "200 K": 33, "298 K": 10, "600 K": -102, "1000 K": -306}, "vibrational_entropy_J_per_K_mol_atoms": {"50 K": 2.4, "100 K": 8.4, "200 K": 19.1, "298 K": 26.9, "600 K": 42.7, "1000 K": 55.0}, "isochoric_heat_capacity_J_per_K_mol_atoms": {"50 K": 5.3, "100 K": 12.2, "200 K": 18.3, "298 K": 20.9, "600 K": 23.7, "1000 K": 24.4}, "isochoric_specific_heat_at_298_K_J_per_g_K": 0.424, "mean_on_site_force_constant_N_per_m": {"Ba": 90, "Sr": 114, "Cr": 525, "O": 160}, "rms_displacement_along_one_axis_at_298_K_Å": {"Ba": 0.09, "Sr": 0.082, "Cr": 0.07, "O": 0.111}, "rms_displacement_along_one_axis_at_0_K_Å": {"Ba": 0.038, "Sr": 0.04, "Cr": 0.038, "O": 0.067}, "rms_displacement_by_axis_at_298_K_Å": {"Ba": {"c": 0.099, "perpendicular to c": 0.085}, "Sr": {"c": 0.08, "perpendicular to c": 0.083}, "Cr": {"c": 0.063, "perpendicular to c": 0.073}, "O": {"c": 0.111, "perpendicular to c": 0.111}}}, "ground_state": {"method": "r²SCAN+U", "program": "dft", "energy_above_hull_meV_per_atom": 0, "magnetic_order": "antiferromagnetic", "kind_of_order_is_decided_in_this_method": false}, "notes_on_the_results": {"notes": ["The zone's boundary is listed only where a wave doubles the cell. The softest mode there has 76% of its kinetic energy on O and 24% on Ba. O moves furthest.", "The forces are those of its calculated antiferromagnetic order at 0 K.", "The remaining notes are on the crystal's structure and ground state.", "The magnetic order is undecided, since the lowest states are too close to rank with confidence.", "The gap depends on the order: in r²SCAN+U and on the same k-points, another state, with a net moment of 2.0 μB per formula unit, has a gap that is 0.34 eV narrower."]}, "run_times": {"this_property": ["r²SCAN+U single point (18 atoms, 128 k-points, spin-polarised): 51 s on 4 vCPUs (AMD EPYC).", "r²SCAN+U single point, 41 runs (spin-polarised): from 33 s (18 atoms, 128 k-points) to 1.8 min (36 atoms, 64 k-points) on 16 vCPUs (AMD EPYC), summing to 51 min.", "PBEsol+U single point, 5 runs (18 atoms, spin-polarised): from 10 s (32 k-points) to 31 s (144 k-points) on 4 vCPUs (AMD EPYC), summing to 75 s.", "PBEsol+U search for the lowest filling of the orbitals, 2 runs (18 atoms, spin-polarised, light settings): 9 s (16 k-points) and 11 s (2×2×2 k-mesh) on 4 vCPUs (AMD EPYC).", "PBEsol+U relaxation (18 atoms, 32 k-points, spin-polarised, 5 steps): 26 s on 4 vCPUs (AMD EPYC).", "PBEsol+U single point with band energies, 2 runs (18 atoms, 144 k-points, spin-polarised): 15 s (bands at 22 k-points) and 17 s (bands at 42 k-points) on 16 vCPUs (AMD EPYC).", "PBEsol+U DFPT permittivity and Born charges with their ground state (18 atoms, 75 k-points, further k-points of its own for the field's response, spin-polarised): 38 s on 16 vCPUs (AMD EPYC).", "phonopy, phonon spectrum and thermal properties from given force constants (18 atoms): 4 s on 4 vCPUs (AMD EPYC).", "phonopy, phonon density of states from given force constants (18 atoms): 3 s on 4 vCPUs (AMD EPYC).", "phonopy, phonon dispersion from given force constants (18 atoms): 2 s on 4 vCPUs (AMD EPYC).", "Together these used 14 vCPU-hours."]}}